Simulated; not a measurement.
{"formula": "La3NiGa8Al2", "space_group": "Pmmm", "property": "relaxed structure and formation energy", "method": {"name": "r²SCAN", "program": "dft", "known_error": "On alloys and other crystals with few anions or none in our tests, it missed measured formation enthalpies by 0.05 eV per atom and volumes by 1.5% on average. Its competing phases and elements may have used any of our builds. Put on one zero, their energies agreed within 0.13 meV per atom in nine of ten, but about one magnetic run in fifty ended in another state."}, "notes": ["A learned potential took the relaxation's first steps, and DFT finished it. No distortion of lower symmetry was looked for, except any that an order of spins or orbitals brings, so the crystal may be unstable against one.", "The hull is built from a list of measured and predicted phases of these elements, in the same method. Most of those were relaxed by a learned potential and then loosely by DFT, which in a few left the potential's cell as it was.", "In our tests the cohesive energies of 22 transition metals missed by 0.4 eV per atom on average, and a compound carries its elements' errors in proportion.", "The states at the Fermi level are averaged over about 0.1 eV.", "A label such as La1 counts that element's sites, in the structure's order.", "Our list of phases has no other structure of this formula, so none was compared."], "values": {"formation_energy_eV_per_atom": -0.676, "energy_above_hull_meV_per_atom": 18, "cohesive_energy_eV_per_atom": 3.99, "band_gap_eV": 0.0, "states_at_fermi_level_per_eV_per_atom": 0.26, "unenhanced_sommerfeld_coefficient_mJ_per_K2_per_mol_of_atoms": 0.61, "density_g_per_cm3": 6.34, "volume_Å3_per_atom": 20.34, "magnetic_order": "none", "dimensions_of_bonding": 3, "is_polar": false, "nearest_neighbours_Å": {"Ga–Ga": 2.45, "Ni–Al": 2.5, "Ni–Ga": 2.52, "La–Ga": 3.2}, "neighbours": {"La1": "12 Ga (4 at 3.26 and 8 at 3.28 Å)", "La2": "12 Ga at 3.20 to 3.41 Å and 2 Al at 3.32 Å", "Ni": "4 Al at 2.50 Å and 4 Ga at 2.52 Å", "Ga1 and Ga3": "3 Ga at 2.45 to 2.49 Å and 6 La at 3.26 to 3.41 Å", "Ga2": "3 Ga (1 at 2.45 and 2 at 2.63 Å), 2 Al at 2.64 Å and 4 La at 3.20 Å", "Ga4": "2 Ni at 2.52 Å, 3 Ga (1 at 2.59 and 2 at 2.63 Å), 4 Al at 3.04 Å and 2 La at 3.33 Å", "Al": "2 Ni at 2.50 Å, 1 Al at 2.58 Å, 6 Ga (2 at 2.64 and 4 at 3.04 Å) and 2 La at 3.32 Å"}, "shortest_distances_of_other_pairs_Å": {"La–Ni": 3.83}, "lowest_mixture_of_other_formulas": [{"formula": "La3Ga8", "space_group": "Immm", "share_of_atoms": 0.629, "formation_energy_eV_per_atom": -0.727, "structure_is_from": "Alexandria"}, {"formula": "Ni2Al3", "space_group": "P-3m1", "share_of_atoms": 0.143, "formation_energy_eV_per_atom": -0.64, "structure_is_from": "the Materials Project"}, {"formula": "LaGa3", "space_group": "C2/m", "share_of_atoms": 0.114, "formation_energy_eV_per_atom": -0.682, "structure_is_by_analogy": true}, {"formula": "LaNiGa2Al4", "space_group": "P4/mmm", "share_of_atoms": 0.114, "formation_energy_eV_per_atom": -0.595, "structure_is_by_analogy": true}], "energy_above_that_mixture_meV_per_atom": 18}, "structure": {"cell": {"a": 4.274, "b": 4.318, "c": 15.432}, "sites": [["La", "1a", 0, 0, 0], ["La", "2s", 0.5, 0, 0.2518], ["Ni", "1d", 0.5, 0, 0.5], ["Ga", "2r", 0, 0.5, 0.1586], ["Ga", "2r", 0, 0.5, 0.3174], ["Ga", "2t", 0.5, 0.5, 0.0808], ["Ga", "2t", 0.5, 0.5, 0.4162], ["Al", "2q", 0, 0, 0.4163]], "relaxed_in": "r²SCAN", "before_relaxation": {"source": "a calculated one, made by putting other elements into a structure from the Materials Project or the Crystallography Open Database and relaxing it with the learned potential PET-OMat", "space_group": "Pmmm", "cell": {"a": 4.312, "b": 4.327, "c": 15.576}, "sites": [["La", "1a", 0, 0, 0], ["La", "2s", 0.5, 0, 0.2527], ["Ni", "1d", 0.5, 0, 0.5], ["Ga", "2r", 0, 0.5, 0.1585], ["Ga", "2r", 0, 0.5, 0.3173], ["Ga", "2t", 0.5, 0.5, 0.0807], ["Ga", "2t", 0.5, 0.5, 0.4164], ["Al", "2q", 0, 0, 0.4166]]}}, "notes_on_the_results": {"notes": ["The formation energy is relative to double hcp La, ferromagnetic fcc Ni, α-Ga and fcc Al.", "No moments survive from a start with parallel spins."]}, "run_times": {"relaxation_and_ground_state": ["The learned potential PET-OMat, first guess at the structure, which DFT may not use (14 atoms): 8 s on 4 vCPUs (Intel Xeon).", "r²SCAN single point, 3 runs (14 atoms): from 15 s (112 k-points, light settings) to 28 s (112 k-points, spin-polarised, light settings) on 4 vCPUs (AMD EPYC), summing to 68 s.", "r²SCAN single point (14 atoms, 324 k-points): 17 s on 16 vCPUs (AMD EPYC).", "r²SCAN relaxation (14 atoms, 140 k-points, 5 steps): 14 s on 16 vCPUs (AMD EPYC).", "r²SCAN single point with band energies (14 atoms, 168 k-points, bands at 174 k-points): 18 s on 16 vCPUs (AMD EPYC).", "Together these used 18 vCPU-minutes."]}}